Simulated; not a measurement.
{"formula": "CsAg2F6", "space_group": "R-3", "property": "band gap", "method": {"name": "HSE06, without phonons or spin–orbit coupling, but for the values that name the coupling", "program": "dft", "known_error": "In our one test on a compound with trivalent Cu, Ag or Au, the mixed-valent AgO, HSE06's gap was a few tenths of an eV narrower than the measured one, though it often overstates other metals' gaps between d levels."}, "notes": ["Coordinates of k are in the reciprocal axes of the conventional cell."], "values": {"band_gap_eV": 1.29, "gap_type": "direct", "valence_top_at": "zone-boundary point k = (0, 0.5, 1)", "conduction_bottom_at": "zone-boundary point k = (0, 0.5, 1)", "least_direct_gap_eV": 1.29, "band_gap_with_spin_orbit_eV": 1.25}, "structure": {"cell": {"a": 7.828, "c": 18.286}, "sites": [["Cs", "6c", 0, 0, 0.3644], ["Ag", "3a", 0, 0, 0], ["Ag", "9d", 0.5, 0, 0.5], ["F", "18f", 0.0085, 0.224, 0.9224], ["F", "18f", 0.0706, 0.8083, 0.225]], "relaxed_in": "r²SCAN", "starting_structure": "a guess, made by putting other elements into another crystal's structure, and relaxing or resizing it with learned potentials"}, "ground_state": {"method": "r²SCAN", "program": "dft", "energy_above_hull_meV_per_atom": 9, "band_gap_eV": 0.69, "magnetic_order": "none"}, "notes_on_the_results": {"notes": ["The valence bands are as high at the zone-boundary point k = (0, 0, 1.5), to within 0.01 eV.", "The conduction bands are as low at a point near k = (0.51, −0.31, 1.08), to within 0.01 eV.", "The gap with spin–orbit coupling is HSE06's, less the 0.04 eV that the coupling takes from the gap in r²SCAN on this structure.", "In hindsight, the test on AgO probably shows no error of HSE06's."]}, "run_times": {"this_property": ["HSE06 single point with band energies (18 atoms, 4×4×4 k-mesh, bands at 3 k-points): 70 s on 16 vCPUs (Intel Xeon).", "r²SCAN+SOC single point with band energies (18 atoms, 4×4×4 k-mesh, with a search for the band edges over many further k-points): 18 s on 16 vCPUs (Intel Xeon).", "Together these used 23 vCPU-minutes.", "Of these, the runs added for a study of the band edges with spin–orbit coupling (methods run: r²SCAN+SOC) used 4.8 vCPU-minutes.", "A calculation may also rest on runs that weren't added for it."]}}